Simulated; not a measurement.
{"material": "amorphous Sm₀.₈Zr₀.₂O₁.₁₆N₀.₂₉ on 4H-SiC", "family": "amorphous insulators on GaN and silicon carbide", "design": {"channel": "4H-SiC", "host": "Sm", "guest": "Zr", "share": 0.2, "nitrogen": 0.2}, "what": "one periodic stack of amorphous Sm₀.₈Zr₀.₂O₁.₁₆N₀.₂₉ and 4H-SiC(0001), with two interfaces", "formula": "Sm28Zr7C120H24N12O50Si120", "method": "Quenched from the melt with the learned potential PET-MAD, and partly relaxed in r²SCAN (our DFT code) with the channel's inner planes held. The barriers use this stack's line-up, HSE06 edges for the channel, and dielectric-dependent PBE0 edges for the vibrating glass. The channel is two mirrored halves, whose backs are capped with hydrogen and face each other across a gap.", "check_against_measurements": {"summary": "Barriers for holes were compared with 18 photoemission values from three groups, mostly of simple oxides on GaN. A change of insulator within one group's values was 0.63 eV off, against 1.03 eV for predicting no change, but among the metal oxides alone it was hardly better than predicting no change. Barriers for electrons failed the same check (1.6 eV off, no better than no change), and oxynitrides, the interface's own dipole and the other properties are unchecked.", "properties": {"barrier for holes": {"bar": "missed, with an error in a change of 0.63 eV, where 0.5 was allowed and predicting no change gives 1.03", "least_change_taken_as_resolved": "0.65 eV"}}, "failed": {"barrier for electrons": "an error in a change of 1.63 eV, against a bar of 0.50 and 1.60 for predicting no change"}}, "known_limit": "Against 12 measured cases on GaN and SiC, ten of this method's conduction edges were within about 0.8 eV, as often high as low. MgO's was about 3 eV too low, and that of an oxide of Al and Ti 1.5 eV too high. So a change in the barrier for electrons between insulators was no better than predicting none. Where our DFT code holds a lanthanide's 4f shell in the core, it uses pslibrary's PAW files with an added f projector. That projector was set by agreement with VASP, so a repeat in VASP isn't wholly independent.", "caveats": ["The learned potential treated Sm as Y. DFT has Sm with its 4f shell in the core, so the edges leave out any 4f levels.", "By our own rule, a cell is partly crystallised if its cations' strongest Bragg peak is over half a perfect crystal's. Glassy ones have 0.15 to 0.4 of it, and some lie between.", "The hybrid's gaps of these glasses can miss those of real films by about 2 eV either way. Silica's is 9.9 eV against a measured 8.9 (Afanas'ev and Stesmans, 2000), and MgO's barriers on GaN are 2.3 eV for holes and 0.1 for electrons, against a measured 1.2 and 2.8 (Supardan and colleagues, 2019)."], "quench_ps": 13.8, "partly_crystallised": false, "strongest_bragg_peak_of_the_cations": 0.464, "barriers_ev": {"electrons": -0.551, "holes": 1.48}, "r2scan_gap_at_one_k_point_ev": 1.927, "largest_force_left_ev_angstrom": 0.226, "structure_from_learned_potential": {"lattice_angstrom": [[9.228, 5.328, 0.0], [-9.228, 5.328, 0.0], [0.0, 0.0, 44.858]], "sites_fractional": [["Si", 0.9968, 0.4939, 0.6114], ["Si", 0.1707, 0.8282, 0.6096], ["Si", 0.9965, 0.0028, 0.6099], ["Si", 0.1669, 0.3321, 0.6108], ["Si", 0.3376, 0.6632, 0.6104], ["Si", 0.3261, 0.159, 0.6135], ["Si", 0.5087, 0.5001, 0.6108], ["Si", 0.6664, 0.8333, 0.6123], ["Si", 0.5007, 0.9964, 0.6115], ["Si", 0.6658, 0.3327, 0.611], ["Si", 0.8369, 0.6678, 0.6127], ["Si", 0.8315, 0.1662, 0.6117], ["C", 0.1674, 0.6605, 0.5969], ["C", 0.3348, 0.9978, 0.5974], ["C", 0.1659, 0.1658, 0.5969], ["C", 0.3376, 0.4972, 0.5974], ["C", 0.5008, 0.8318, 0.597], ["C", 0.4968, 0.3279, 0.5977], ["C", 0.6717, 0.6694, 0.5976], ["C", 0.8297, 0.9989, 0.5968], ["C", 0.6652, 0.1656, 0.5976], ["C", 0.8328, 0.4998, 0.5975], ["C", 0.003, 0.8346, 0.5982], ["C", 0.9997, 0.3307, 0.5969], ["Si", 0.1668, 0.6654, 0.5548], ["Si", 0.3339, 0.0001, 0.5551], ["Si", 0.1668, 0.1667, 0.5549], ["Si", 0.3341, 0.4994, 0.555], ["Si", 0.5002, 0.8333, 0.5549], ["Si", 0.499, 0.3319, 0.5553], ["Si", 0.6678, 0.6675, 0.5552], ["Si", 0.8323, 0.9998, 0.5549], ["Si", 0.6662, 0.1665, 0.5551], ["Si", 0.833, 0.5001, 0.5551], ["Si", 0.0002, 0.8334, 0.5552], ["Si", 0.9998, 0.3327, 0.555], ["C", 0.1667, 0.5, 0.5409], ["C", 0.3333, 0.8333, 0.5409], ["C", 0.1667, 1.0, 0.5409], ["C", 0.3333, 0.3333, 0.5409], ["C", 0.5, 0.6667, 0.5409], ["C", 0.5, 0.1667, 0.5409], ["C", 0.6667, 0.5, 0.5409], ["C", 0.8333, 0.8333, 0.5409], ["C", 0.6667, 1.0, 0.5409], ["C", 0.8333, 0.3333, 0.5409], ["C", 0.0, 0.6667, 0.5409], ["C", 0.0, 0.1667, 0.5409], ["Si", 0.1667, 0.5, 0.4987], ["Si", 0.3333, 0.8333, 0.4987], ["Si", 0.1667, 1.0, 0.4987], ["Si", 0.3333, 0.3333, 0.4987], ["Si", 0.5, 0.6667, 0.4987], ["Si", 0.5, 0.1667, 0.4987], ["Si", 0.6667, 0.5, 0.4987], ["Si", 0.8333, 0.8333, 0.4987], ["Si", 0.6667, 1.0, 0.4987], ["Si", 0.8333, 0.3333, 0.4987], ["Si", 0.0, 0.6667, 0.4987], ["Si", 0.0, 0.1667, 0.4987], ["C", 0.1667, 0.6667, 0.4846], ["C", 0.3333, 0.0, 0.4846], ["C", 0.1667, 0.1667, 0.4846], ["C", 0.3333, 0.5, 0.4846], ["C", 0.5, 0.8333, 0.4846], ["C", 0.5, 0.3333, 0.4846], ["C", 0.6667, 0.6667, 0.4846], ["C", 0.8333, 0.0, 0.4846], ["C", 0.6667, 0.1667, 0.4846], ["C", 0.8333, 0.5, 0.4846], ["C", 0.0, 0.8333, 0.4846], ["C", 0.0, 0.3333, 0.4846], ["Si", 0.1667, 0.6667, 0.4425], ["Si", 0.3333, 0.0, 0.4425], ["Si", 0.1667, 0.1667, 0.4425], ["Si", 0.3333, 0.5, 0.4425], ["Si", 0.5, 0.8333, 0.4425], ["Si", 0.5, 0.3333, 0.4425], ["Si", 0.6667, 0.6667, 0.4425], ["Si", 0.8333, 0.0, 0.4425], ["Si", 0.6667, 0.1667, 0.4425], ["Si", 0.8333, 0.5, 0.4425], ["Si", 0.0, 0.8333, 0.4425], ["Si", 0.0, 0.3333, 0.4425], ["C", 1.0, 0.5, 0.4286], ["C", 0.1667, 0.8333, 0.4286], ["C", 0.0, 0.0, 0.4286], ["C", 0.1667, 0.3333, 0.4286], ["C", 0.3333, 0.6667, 0.4286], ["C", 0.3333, 0.1667, 0.4286], ["C", 0.5, 0.5, 0.4286], ["C", 0.6667, 0.8333, 0.4286], ["C", 0.5, 1.0, 0.4286], ["C", 0.6667, 0.3333, 0.4286], ["C", 0.8333, 0.6667, 0.4286], ["C", 0.8333, 0.1667, 0.4286], ["Si", 1.0, 0.5, 0.3864], ["Si", 0.1667, 0.8333, 0.3864], ["Si", 0.0, 0.0, 0.3864], ["Si", 0.1667, 0.3333, 0.3864], ["Si", 0.3333, 0.6667, 0.3864], ["Si", 0.3333, 0.1667, 0.3864], ["Si", 0.5, 0.5, 0.3864], ["Si", 0.6667, 0.8333, 0.3864], ["Si", 0.5, 1.0, 0.3864], ["Si", 0.6667, 0.3333, 0.3864], ["Si", 0.8333, 0.6667, 0.3864], ["Si", 0.8333, 0.1667, 0.3864], ["C", 0.1667, 0.6667, 0.3723], ["C", 0.3333, 0.0, 0.3723], ["C", 0.1667, 0.1667, 0.3723], ["C", 0.3333, 0.5, 0.3723], ["C", 0.5, 0.8333, 0.3723], ["C", 0.5, 0.3333, 0.3723], ["C", 0.6667, 0.6667, 0.3723], ["C", 0.8333, 0.0, 0.3723], ["C", 0.6667, 0.1667, 0.3723], ["C", 0.8333, 0.5, 0.3723], ["C", 0.0, 0.8333, 0.3723], ["C", 0.0, 0.3333, 0.3723], ["H", 0.1667, 0.6667, 0.3485], ["H", 0.3333, 0.0, 0.3485], ["H", 0.1667, 0.1667, 0.3485], ["H", 0.3333, 0.5, 0.3485], ["H", 0.5, 0.8333, 0.3485], ["H", 0.5, 0.3333, 0.3485], ["H", 0.6667, 0.6667, 0.3485], ["H", 0.8333, 0.0, 0.3485], ["H", 0.6667, 0.1667, 0.3485], ["H", 0.8333, 0.5, 0.3485], ["H", 0.0, 0.8333, 0.3485], ["H", 0.0, 0.3333, 0.3485], ["Si", 0.0025, 0.5065, 0.0005], ["Si", 0.1695, 0.8365, 0.0008], ["Si", 0.9997, 0.0073, 0.9997], ["Si", 0.1682, 0.3384, 0.9986], ["Si", 0.3383, 0.6717, 0.999], ["Si", 0.3311, 0.1655, 0.0008], ["Si", 0.4967, 0.4982, 0.0003], ["Si", 0.6694, 0.844, 0.9994], ["Si", 0.5021, 0.0074, 0.9972], ["Si", 0.6682, 0.3393, 0.001], ["Si", 0.8312, 0.6683, 0.9967], ["Si", 0.8356, 0.176, 1.0], ["C", 0.1706, 0.6707, 0.0141], ["C", 0.3359, 0.0023, 0.014], ["C", 0.1664, 0.1711, 0.0137], ["C", 0.3333, 0.5027, 0.0136], ["C", 0.5025, 0.8409, 0.013], ["C", 0.4987, 0.3343, 0.0144], ["C", 0.6649, 0.6706, 0.0122], ["C", 0.8347, 0.0073, 0.0138], ["C", 0.6673, 0.1705, 0.0135], ["C", 0.8349, 0.5061, 0.0138], ["C", 0.9996, 0.8373, 0.0125], ["C", 0.0025, 0.3382, 0.0137], ["Si", 0.1675, 0.6673, 0.0561], ["Si", 0.3343, 0.0002, 0.0561], ["Si", 0.1664, 0.1675, 0.056], ["Si", 0.3331, 0.5004, 0.0559], ["Si", 0.5004, 0.8349, 0.0555], ["Si", 0.4997, 0.3335, 0.0563], ["Si", 0.6664, 0.6674, 0.0553], ["Si", 0.8335, 0.0012, 0.0561], ["Si", 0.6664, 0.1667, 0.0558], ["Si", 0.8338, 0.5016, 0.0558], ["Si", 0.9995, 0.8338, 0.0554], ["Si", 0.0005, 0.334, 0.056], ["C", 0.1667, 0.5, 0.07], ["C", 0.3333, 0.8333, 0.07], ["C", 0.1667, 1.0, 0.07], ["C", 0.3333, 0.3333, 0.07], ["C", 0.5, 0.6667, 0.07], ["C", 0.5, 0.1667, 0.07], ["C", 0.6667, 0.5, 0.07], ["C", 0.8333, 0.8333, 0.07], ["C", 0.6667, 1.0, 0.07], ["C", 0.8333, 0.3333, 0.07], ["C", 0.0, 0.6667, 0.07], ["C", 0.0, 0.1667, 0.07], ["Si", 0.1667, 0.5, 0.1123], ["Si", 0.3333, 0.8333, 0.1123], ["Si", 0.1667, 1.0, 0.1123], ["Si", 0.3333, 0.3333, 0.1123], ["Si", 0.5, 0.6667, 0.1123], ["Si", 0.5, 0.1667, 0.1123], ["Si", 0.6667, 0.5, 0.1123], ["Si", 0.8333, 0.8333, 0.1123], ["Si", 0.6667, 1.0, 0.1123], ["Si", 0.8333, 0.3333, 0.1123], ["Si", 0.0, 0.6667, 0.1123], ["Si", 0.0, 0.1667, 0.1123], ["C", 0.1667, 0.6667, 0.1263], ["C", 0.3333, 0.0, 0.1263], ["C", 0.1667, 0.1667, 0.1263], ["C", 0.3333, 0.5, 0.1263], ["C", 0.5, 0.8333, 0.1263], ["C", 0.5, 0.3333, 0.1263], ["C", 0.6667, 0.6667, 0.1263], ["C", 0.8333, 0.0, 0.1263], ["C", 0.6667, 0.1667, 0.1263], ["C", 0.8333, 0.5, 0.1263], ["C", 0.0, 0.8333, 0.1263], ["C", 0.0, 0.3333, 0.1263], ["Si", 0.1667, 0.6667, 0.1684], ["Si", 0.3333, 0.0, 0.1684], ["Si", 0.1667, 0.1667, 0.1684], ["Si", 0.3333, 0.5, 0.1684], ["Si", 0.5, 0.8333, 0.1684], ["Si", 0.5, 0.3333, 0.1684], ["Si", 0.6667, 0.6667, 0.1684], ["Si", 0.8333, 0.0, 0.1684], ["Si", 0.6667, 0.1667, 0.1684], ["Si", 0.8333, 0.5, 0.1684], ["Si", 0.0, 0.8333, 0.1684], ["Si", 0.0, 0.3333, 0.1684], ["C", 1.0, 0.5, 0.1823], ["C", 0.1667, 0.8333, 0.1823], ["C", 0.0, 0.0, 0.1823], ["C", 0.1667, 0.3333, 0.1823], ["C", 0.3333, 0.6667, 0.1823], ["C", 0.3333, 0.1667, 0.1823], ["C", 0.5, 0.5, 0.1823], ["C", 0.6667, 0.8333, 0.1823], ["C", 0.5, 1.0, 0.1823], ["C", 0.6667, 0.3333, 0.1823], ["C", 0.8333, 0.6667, 0.1823], ["C", 0.8333, 0.1667, 0.1823], ["Si", 1.0, 0.5, 0.2245], ["Si", 0.1667, 0.8333, 0.2245], ["Si", 0.0, 0.0, 0.2245], ["Si", 0.1667, 0.3333, 0.2245], ["Si", 0.3333, 0.6667, 0.2245], ["Si", 0.3333, 0.1667, 0.2245], ["Si", 0.5, 0.5, 0.2245], ["Si", 0.6667, 0.8333, 0.2245], ["Si", 0.5, 1.0, 0.2245], ["Si", 0.6667, 0.3333, 0.2245], ["Si", 0.8333, 0.6667, 0.2245], ["Si", 0.8333, 0.1667, 0.2245], ["C", 0.1667, 0.6667, 0.2386], ["C", 0.3333, 0.0, 0.2386], ["C", 0.1667, 0.1667, 0.2386], ["C", 0.3333, 0.5, 0.2386], ["C", 0.5, 0.8333, 0.2386], ["C", 0.5, 0.3333, 0.2386], ["C", 0.6667, 0.6667, 0.2386], ["C", 0.8333, 0.0, 0.2386], ["C", 0.6667, 0.1667, 0.2386], ["C", 0.8333, 0.5, 0.2386], ["C", 0.0, 0.8333, 0.2386], ["C", 0.0, 0.3333, 0.2386], ["H", 0.1667, 0.6667, 0.2624], ["H", 0.3333, 0.0, 0.2624], ["H", 0.1667, 0.1667, 0.2624], ["H", 0.3333, 0.5, 0.2624], ["H", 0.5, 0.8333, 0.2624], ["H", 0.5, 0.3333, 0.2624], ["H", 0.6667, 0.6667, 0.2624], ["H", 0.8333, 0.0, 0.2624], ["H", 0.6667, 0.1667, 0.2624], ["H", 0.8333, 0.5, 0.2624], ["H", 0.0, 0.8333, 0.2624], ["H", 0.0, 0.3333, 0.2624], ["N", 0.2151, 0.508, 0.8375], ["N", 0.5114, 0.4114, 0.7044], ["Sm", 0.8463, 0.6108, 0.8107], ["O", 0.8397, 0.1865, 0.9624], ["Sm", 0.0581, 0.2095, 0.8591], ["O", 0.0639, 0.0445, 0.709], ["O", 0.3523, 0.6795, 0.9629], ["N", 0.1798, 0.5634, 0.9054], ["O", 0.019, 0.2032, 0.9091], ["O", 0.1083, 0.0381, 0.8532], ["O", 0.7504, 0.3604, 0.8244], ["O", 0.7798, 0.6568, 0.7156], ["Sm", 0.312, 0.912, 0.7461], ["N", 0.3044, 0.1338, 0.6516], ["N", 0.8228, 0.6694, 0.9588], ["Sm", 0.9287, 0.584, 0.7411], ["N", 0.4937, 0.0124, 0.7108], ["Sm", 0.7418, 0.7692, 0.8637], ["O", 0.6395, 0.7481, 0.7572], ["Sm", 0.3221, 0.4165, 0.8088], ["N", 0.1488, 0.7061, 0.7196], ["O", 0.4727, 0.1046, 0.8408], ["Zr", 0.1778, 0.6408, 0.808], ["O", 0.3465, 0.6579, 0.6472], ["O", 0.6786, 0.4679, 0.7706], ["O", 0.8455, 0.1379, 0.8437], ["O", 0.1565, 0.3612, 0.7115], ["O", 0.5039, 0.9915, 0.649], ["N", 0.5044, 0.2464, 0.9061], ["Sm", 0.1839, 0.2058, 0.745], ["O", 0.0127, 0.5087, 0.9644], ["O", 0.4852, 0.3788, 0.8264], ["O", 0.5421, 0.6048, 0.8906], ["Zr", 0.6492, 0.2199, 0.9307], ["O", 0.664, 0.3387, 0.9649], ["Sm", 0.2488, 0.575, 0.7411], ["O", 0.3628, 0.4477, 0.7603], ["O", 0.5337, 0.5071, 0.6472], ["O", 0.828, 0.8643, 0.9089], ["Sm", 0.4926, 0.1679, 0.6758], ["Sm", 0.0419, 0.9714, 0.8035], ["O", 0.8551, 0.379, 0.9082], ["Sm", 0.7081, 0.1635, 0.7298], ["Sm", 0.5346, 0.2267, 0.7976], ["O", 0.7589, 0.0052, 0.7065], ["Sm", 0.3601, 0.4655, 0.6773], ["O", 0.7943, 0.5923, 0.8623], ["O", 0.776, 0.3878, 0.7086], ["N", 0.3502, 0.7626, 0.7775], ["O", 0.9728, 0.0608, 0.7655], ["Sm", 0.6111, 0.0297, 0.8623], ["O", 0.485, 0.4816, 0.9631], ["Sm", 0.3106, 0.8058, 0.9321], ["O", 0.1714, 0.3423, 0.9614], ["Zr", 0.5791, 0.5364, 0.7432], ["O", 0.1743, 0.8133, 0.6464], ["Zr", 0.8425, 0.0408, 0.9321], ["Zr", 0.7062, 0.506, 0.6798], ["O", 0.8302, 0.1677, 0.6477], ["N", 0.0251, 0.496, 0.7777], ["O", 0.8275, 0.8057, 0.819], ["O", 0.1238, 0.224, 0.8094], ["Sm", 0.0057, 0.8431, 0.938], ["O", 0.9649, 0.7757, 0.7689], ["O", 0.1156, 0.8028, 0.9008], ["Sm", 0.1106, 0.9453, 0.6712], ["O", 0.6628, 0.3387, 0.6481], ["O", 0.5742, 0.8232, 0.8416], ["O", 0.1674, 0.3334, 0.6478], ["O", 0.5043, 0.0183, 0.9601], ["O", 0.9869, 0.0121, 0.6467], ["Sm", 0.3506, 0.3033, 0.934], ["O", 0.6554, 0.8379, 0.6489], ["Sm", 0.8566, 0.8826, 0.7358], ["Zr", 0.5569, 0.8798, 0.6829], ["O", 0.2996, 0.0994, 0.7696], ["O", 0.693, 0.0632, 0.9084], ["O", 0.1757, 0.8377, 0.9641], ["O", 0.4183, 0.6771, 0.7031], ["Sm", 0.5853, 0.8666, 0.7906], ["O", 0.3988, 0.8671, 0.8844], ["O", 0.9931, 0.4891, 0.6476], ["N", 0.0921, 0.7405, 0.8336], ["Sm", 0.6396, 0.6715, 0.9378], ["N", 0.6663, 0.1143, 0.7787], ["O", 0.9905, 0.0163, 0.9625], ["Sm", 0.6049, 0.3698, 0.8641], ["Sm", 0.3702, 0.649, 0.8733], ["Sm", 0.1657, 0.642, 0.6727], ["O", 0.6833, 0.8664, 0.9622], ["Sm", 0.2458, 0.9424, 0.8624], ["O", 0.842, 0.6688, 0.6496], ["Zr", 0.0442, 0.4013, 0.932], ["Sm", 0.9862, 0.1786, 0.6776], ["O", 0.319, 0.1544, 0.9647], ["Sm", 0.0011, 0.5888, 0.8797], ["Sm", 0.8786, 0.2711, 0.803]]}, "structure_after_r2scan": {"lattice_angstrom": [[9.228, 5.328, 0.0], [-9.228, 5.328, 0.0], [0.0, 0.0, 44.858]], "sites_fractional": [["Si", 0.9915, 0.4917, 0.6105], ["Si", 0.1723, 0.826, 0.6101], ["Si", 0.9949, 0.0032, 0.6093], ["Si", 0.1647, 0.3332, 0.61], ["Si", 0.3397, 0.6638, 0.6101], ["Si", 0.3218, 0.1569, 0.6131], ["Si", 0.5117, 0.4997, 0.6098], ["Si", 0.6671, 0.8327, 0.6109], ["Si", 0.5005, 0.9956, 0.6106], ["Si", 0.6637, 0.3292, 0.6101], ["Si", 0.8374, 0.6684, 0.6122], ["Si", 0.829, 0.1643, 0.6108], ["C", 0.1663, 0.658, 0.5969], ["C", 0.3338, 0.9968, 0.5973], ["C", 0.164, 0.1664, 0.5966], ["C", 0.3385, 0.497, 0.5973], ["C", 0.5009, 0.8315, 0.5963], ["C", 0.4951, 0.3256, 0.5973], ["C", 0.6727, 0.6696, 0.5968], ["C", 0.8292, 0.9985, 0.5959], ["C", 0.6642, 0.1642, 0.5966], ["C", 0.8298, 0.4991, 0.5969], ["C", 0.0046, 0.8351, 0.5985], ["C", 0.9973, 0.3302, 0.5964], ["Si", 0.1667, 0.6648, 0.5548], ["Si", 0.3338, 0.9999, 0.5551], ["Si", 0.1666, 0.1669, 0.5547], ["Si", 0.3344, 0.4993, 0.5549], ["Si", 0.5003, 0.8332, 0.5546], ["Si", 0.4983, 0.3311, 0.5551], ["Si", 0.6682, 0.6675, 0.5548], ["Si", 0.8323, 0.9998, 0.5545], ["Si", 0.666, 0.1661, 0.5547], ["Si", 0.8323, 0.4999, 0.5548], ["Si", 0.0007, 0.8336, 0.5552], ["Si", 0.9993, 0.3325, 0.5547], ["C", 0.1667, 0.5, 0.5409], ["C", 0.3333, 0.8333, 0.5409], ["C", 0.1667, 1.0, 0.5409], ["C", 0.3333, 0.3333, 0.5409], ["C", 0.5, 0.6667, 0.5409], ["C", 0.5, 0.1667, 0.5409], ["C", 0.6667, 0.5, 0.5409], ["C", 0.8333, 0.8333, 0.5409], ["C", 0.6667, 1.0, 0.5409], ["C", 0.8333, 0.3333, 0.5409], ["C", 0.0, 0.6667, 0.5409], ["C", 0.0, 0.1667, 0.5409], ["Si", 0.1667, 0.5, 0.4987], ["Si", 0.3333, 0.8333, 0.4987], ["Si", 0.1667, 1.0, 0.4987], ["Si", 0.3333, 0.3333, 0.4987], ["Si", 0.5, 0.6667, 0.4987], ["Si", 0.5, 0.1667, 0.4987], ["Si", 0.6667, 0.5, 0.4987], ["Si", 0.8333, 0.8333, 0.4987], ["Si", 0.6667, 1.0, 0.4987], ["Si", 0.8333, 0.3333, 0.4987], ["Si", 0.0, 0.6667, 0.4987], ["Si", 0.0, 0.1667, 0.4987], ["C", 0.1667, 0.6667, 0.4846], ["C", 0.3333, 0.0, 0.4846], ["C", 0.1667, 0.1667, 0.4846], ["C", 0.3333, 0.5, 0.4846], ["C", 0.5, 0.8333, 0.4846], ["C", 0.5, 0.3333, 0.4846], ["C", 0.6667, 0.6667, 0.4846], ["C", 0.8333, 0.0, 0.4846], ["C", 0.6667, 0.1667, 0.4846], ["C", 0.8333, 0.5, 0.4846], ["C", 0.0, 0.8333, 0.4846], ["C", 0.0, 0.3333, 0.4846], ["Si", 0.1667, 0.6667, 0.4425], ["Si", 0.3333, 0.0, 0.4425], ["Si", 0.1667, 0.1667, 0.4425], ["Si", 0.3333, 0.5, 0.4425], ["Si", 0.5, 0.8333, 0.4425], ["Si", 0.5, 0.3333, 0.4425], ["Si", 0.6667, 0.6667, 0.4425], ["Si", 0.8333, 0.0, 0.4425], ["Si", 0.6667, 0.1667, 0.4425], ["Si", 0.8333, 0.5, 0.4425], ["Si", 0.0, 0.8333, 0.4425], ["Si", 0.0, 0.3333, 0.4425], ["C", 1.0, 0.5, 0.4286], ["C", 0.1667, 0.8333, 0.4286], ["C", 0.0, 0.0, 0.4286], ["C", 0.1667, 0.3333, 0.4286], ["C", 0.3333, 0.6667, 0.4286], ["C", 0.3333, 0.1667, 0.4286], ["C", 0.5, 0.5, 0.4286], ["C", 0.6667, 0.8333, 0.4286], ["C", 0.5, 1.0, 0.4286], ["C", 0.6667, 0.3333, 0.4286], ["C", 0.8333, 0.6667, 0.4286], ["C", 0.8333, 0.1667, 0.4286], ["Si", 1.0, 0.5, 0.3864], ["Si", 0.1667, 0.8333, 0.3864], ["Si", 0.0, 0.0, 0.3864], ["Si", 0.1667, 0.3333, 0.3864], ["Si", 0.3333, 0.6667, 0.3864], ["Si", 0.3333, 0.1667, 0.3864], ["Si", 0.5, 0.5, 0.3864], ["Si", 0.6667, 0.8333, 0.3864], ["Si", 0.5, 1.0, 0.3864], ["Si", 0.6667, 0.3333, 0.3864], ["Si", 0.8333, 0.6667, 0.3864], ["Si", 0.8333, 0.1667, 0.3864], ["C", 0.1667, 0.6667, 0.3723], ["C", 0.3333, 0.0, 0.3723], ["C", 0.1667, 0.1667, 0.3723], ["C", 0.3333, 0.5, 0.3723], ["C", 0.5, 0.8333, 0.3723], ["C", 0.5, 0.3333, 0.3723], ["C", 0.6667, 0.6667, 0.3723], ["C", 0.8333, 0.0, 0.3723], ["C", 0.6667, 0.1667, 0.3723], ["C", 0.8333, 0.5, 0.3723], ["C", 0.0, 0.8333, 0.3723], ["C", 0.0, 0.3333, 0.3723], ["H", 0.1667, 0.6667, 0.3485], ["H", 0.3333, 0.0, 0.3485], ["H", 0.1667, 0.1667, 0.3485], ["H", 0.3333, 0.5, 0.3485], ["H", 0.5, 0.8333, 0.3485], ["H", 0.5, 0.3333, 0.3485], ["H", 0.6667, 0.6667, 0.3485], ["H", 0.8333, 0.0, 0.3485], ["H", 0.6667, 0.1667, 0.3485], ["H", 0.8333, 0.5, 0.3485], ["H", 0.0, 0.8333, 0.3485], ["H", 0.0, 0.3333, 0.3485], ["Si", 0.0022, 0.5048, 0.0008], ["Si", 0.1698, 0.8343, 0.0016], ["Si", 0.9994, 0.0053, 0.0004], ["Si", 0.1661, 0.3355, 0.0001], ["Si", 0.3393, 0.668, 0.9999], ["Si", 0.3298, 0.1627, 0.0013], ["Si", 0.4927, 0.4922, 0.001], ["Si", 0.6682, 0.842, 0.0003], ["Si", 0.5007, 0.0044, 0.9987], ["Si", 0.6669, 0.3363, 0.001], ["Si", 0.8288, 0.664, 0.9977], ["Si", 0.8343, 0.1736, 0.0007], ["C", 0.1707, 0.6683, 0.0144], ["C", 0.3348, 0.0004, 0.0147], ["C", 0.1658, 0.1689, 0.0144], ["C", 0.3319, 0.4995, 0.0145], ["C", 0.5015, 0.8384, 0.0138], ["C", 0.4981, 0.3309, 0.0148], ["C", 0.6624, 0.6673, 0.0123], ["C", 0.8342, 0.0054, 0.0144], ["C", 0.6665, 0.1686, 0.0139], ["C", 0.8339, 0.5028, 0.014], ["C", 0.9988, 0.8347, 0.0127], ["C", 0.0008, 0.3365, 0.0143], ["Si", 0.1677, 0.6668, 0.0562], ["Si", 0.3341, 1.0, 0.0564], ["Si", 0.1663, 0.167, 0.0563], ["Si", 0.3328, 0.4998, 0.0563], ["Si", 0.5001, 0.8345, 0.0559], ["Si", 0.4995, 0.3327, 0.0565], ["Si", 0.6656, 0.6666, 0.0554], ["Si", 0.8334, 0.0011, 0.0563], ["Si", 0.6663, 0.1665, 0.0561], ["Si", 0.8335, 0.5008, 0.056], ["Si", 0.9994, 0.8332, 0.0555], ["Si", 0.0001, 0.3337, 0.0562], ["C", 0.1667, 0.5, 0.07], ["C", 0.3333, 0.8333, 0.07], ["C", 0.1667, 1.0, 0.07], ["C", 0.3333, 0.3333, 0.07], ["C", 0.5, 0.6667, 0.07], ["C", 0.5, 0.1667, 0.07], ["C", 0.6667, 0.5, 0.07], ["C", 0.8333, 0.8333, 0.07], ["C", 0.6667, 1.0, 0.07], ["C", 0.8333, 0.3333, 0.07], ["C", 0.0, 0.6667, 0.07], ["C", 0.0, 0.1667, 0.07], ["Si", 0.1667, 0.5, 0.1123], ["Si", 0.3333, 0.8333, 0.1123], ["Si", 0.1667, 1.0, 0.1123], ["Si", 0.3333, 0.3333, 0.1123], ["Si", 0.5, 0.6667, 0.1123], ["Si", 0.5, 0.1667, 0.1123], ["Si", 0.6667, 0.5, 0.1123], ["Si", 0.8333, 0.8333, 0.1123], ["Si", 0.6667, 1.0, 0.1123], ["Si", 0.8333, 0.3333, 0.1123], ["Si", 0.0, 0.6667, 0.1123], ["Si", 0.0, 0.1667, 0.1123], ["C", 0.1667, 0.6667, 0.1263], ["C", 0.3333, 0.0, 0.1263], ["C", 0.1667, 0.1667, 0.1263], ["C", 0.3333, 0.5, 0.1263], ["C", 0.5, 0.8333, 0.1263], ["C", 0.5, 0.3333, 0.1263], ["C", 0.6667, 0.6667, 0.1263], ["C", 0.8333, 0.0, 0.1263], ["C", 0.6667, 0.1667, 0.1263], ["C", 0.8333, 0.5, 0.1263], ["C", 0.0, 0.8333, 0.1263], ["C", 0.0, 0.3333, 0.1263], ["Si", 0.1667, 0.6667, 0.1684], ["Si", 0.3333, 0.0, 0.1684], ["Si", 0.1667, 0.1667, 0.1684], ["Si", 0.3333, 0.5, 0.1684], ["Si", 0.5, 0.8333, 0.1684], ["Si", 0.5, 0.3333, 0.1684], ["Si", 0.6667, 0.6667, 0.1684], ["Si", 0.8333, 0.0, 0.1684], ["Si", 0.6667, 0.1667, 0.1684], ["Si", 0.8333, 0.5, 0.1684], ["Si", 0.0, 0.8333, 0.1684], ["Si", 0.0, 0.3333, 0.1684], ["C", 1.0, 0.5, 0.1823], ["C", 0.1667, 0.8333, 0.1823], ["C", 0.0, 0.0, 0.1823], ["C", 0.1667, 0.3333, 0.1823], ["C", 0.3333, 0.6667, 0.1823], ["C", 0.3333, 0.1667, 0.1823], ["C", 0.5, 0.5, 0.1823], ["C", 0.6667, 0.8333, 0.1823], ["C", 0.5, 1.0, 0.1823], ["C", 0.6667, 0.3333, 0.1823], ["C", 0.8333, 0.6667, 0.1823], ["C", 0.8333, 0.1667, 0.1823], ["Si", 1.0, 0.5, 0.2245], ["Si", 0.1667, 0.8333, 0.2245], ["Si", 0.0, 0.0, 0.2245], ["Si", 0.1667, 0.3333, 0.2245], ["Si", 0.3333, 0.6667, 0.2245], ["Si", 0.3333, 0.1667, 0.2245], ["Si", 0.5, 0.5, 0.2245], ["Si", 0.6667, 0.8333, 0.2245], ["Si", 0.5, 1.0, 0.2245], ["Si", 0.6667, 0.3333, 0.2245], ["Si", 0.8333, 0.6667, 0.2245], ["Si", 0.8333, 0.1667, 0.2245], ["C", 0.1667, 0.6667, 0.2386], ["C", 0.3333, 0.0, 0.2386], ["C", 0.1667, 0.1667, 0.2386], ["C", 0.3333, 0.5, 0.2386], ["C", 0.5, 0.8333, 0.2386], ["C", 0.5, 0.3333, 0.2386], ["C", 0.6667, 0.6667, 0.2386], ["C", 0.8333, 0.0, 0.2386], ["C", 0.6667, 0.1667, 0.2386], ["C", 0.8333, 0.5, 0.2386], ["C", 0.0, 0.8333, 0.2386], ["C", 0.0, 0.3333, 0.2386], ["H", 0.1667, 0.6667, 0.2624], ["H", 0.3333, 0.0, 0.2624], ["H", 0.1667, 0.1667, 0.2624], ["H", 0.3333, 0.5, 0.2624], ["H", 0.5, 0.8333, 0.2624], ["H", 0.5, 0.3333, 0.2624], ["H", 0.6667, 0.6667, 0.2624], ["H", 0.8333, 0.0, 0.2624], ["H", 0.6667, 0.1667, 0.2624], ["H", 0.8333, 0.5, 0.2624], ["H", 0.0, 0.8333, 0.2624], ["H", 0.0, 0.3333, 0.2624], ["N", 0.1913, 0.4949, 0.8397], ["N", 0.5218, 0.3904, 0.7022], ["Sm", 0.8412, 0.5918, 0.8094], ["O", 0.8383, 0.1849, 0.9632], ["Sm", 0.0596, 0.2148, 0.8607], ["O", 0.0591, 0.0383, 0.7098], ["O", 0.3619, 0.6713, 0.9639], ["N", 0.1808, 0.5422, 0.907], ["O", 0.0227, 0.1937, 0.9114], ["O", 0.0662, 0.01, 0.8545], ["O", 0.7431, 0.3453, 0.8288], ["O", 0.78, 0.642, 0.7142], ["Sm", 0.3135, 0.907, 0.7489], ["N", 0.2894, 0.1295, 0.6511], ["N", 0.8166, 0.6605, 0.9598], ["Sm", 0.9419, 0.5793, 0.7403], ["N", 0.4882, 0.0016, 0.7117], ["Sm", 0.7747, 0.795, 0.8619], ["O", 0.6188, 0.7155, 0.7558], ["Sm", 0.3311, 0.4317, 0.808], ["N", 0.1666, 0.7023, 0.7202], ["O", 0.4493, 0.0816, 0.8397], ["Zr", 0.1744, 0.635, 0.8087], ["O", 0.3562, 0.6627, 0.6468], ["O", 0.6736, 0.4448, 0.77], ["O", 0.8412, 0.1132, 0.8443], ["O", 0.1602, 0.3691, 0.7116], ["O", 0.5039, 0.9888, 0.6477], ["N", 0.4906, 0.2162, 0.9062], ["Sm", 0.1668, 0.2017, 0.7475], ["O", 0.0137, 0.5094, 0.9647], ["O", 0.4766, 0.3749, 0.8284], ["O", 0.5377, 0.5623, 0.8907], ["Zr", 0.6374, 0.2029, 0.9324], ["O", 0.662, 0.3344, 0.9649], ["Sm", 0.3018, 0.5954, 0.7391], ["O", 0.3711, 0.4298, 0.7586], ["O", 0.5479, 0.5074, 0.6457], ["O", 0.8233, 0.8593, 0.911], ["Sm", 0.4802, 0.1616, 0.6762], ["Sm", 0.04, 0.965, 0.8022], ["O", 0.85, 0.3641, 0.9086], ["Sm", 0.7059, 0.156, 0.7301], ["Sm", 0.5232, 0.2155, 0.7988], ["O", 0.7524, 0.9962, 0.7046], ["Sm", 0.3671, 0.4518, 0.6753], ["O", 0.8077, 0.6024, 0.8616], ["O", 0.8004, 0.3903, 0.7061], ["N", 0.3586, 0.7462, 0.781], ["O", 0.935, 0.0532, 0.7669], ["Sm", 0.6042, 0.0296, 0.8632], ["O", 0.4737, 0.4659, 0.9643], ["Sm", 0.3147, 0.7995, 0.933], ["O", 0.1648, 0.3365, 0.9632], ["Zr", 0.5841, 0.5146, 0.7409], ["O", 0.1808, 0.8067, 0.6467], ["Zr", 0.8384, 0.0325, 0.934], ["Zr", 0.722, 0.4964, 0.6777], ["O", 0.8204, 0.1618, 0.6467], ["N", 0.0001, 0.4956, 0.7834], ["O", 0.8064, 0.7962, 0.8131], ["O", 0.131, 0.2269, 0.806], ["Sm", 0.004, 0.8349, 0.9381], ["O", 0.9704, 0.7809, 0.7655], ["O", 0.111, 0.7795, 0.9011], ["Sm", 0.0861, 0.9207, 0.6704], ["O", 0.6601, 0.3275, 0.6471], ["O", 0.5769, 0.8121, 0.8442], ["O", 0.1613, 0.3415, 0.6469], ["O", 0.503, 0.0128, 0.9616], ["O", 0.9799, 0.0125, 0.6458], ["Sm", 0.3271, 0.2923, 0.9336], ["O", 0.6616, 0.8358, 0.6474], ["Sm", 0.8451, 0.8679, 0.7345], ["Zr", 0.5598, 0.877, 0.6796], ["O", 0.2819, 0.0874, 0.7713], ["O", 0.6847, 0.0496, 0.9106], ["O", 0.1781, 0.8344, 0.9652], ["O", 0.4504, 0.6751, 0.7003], ["Sm", 0.6111, 0.8602, 0.7931], ["O", 0.3922, 0.8499, 0.8835], ["O", 0.9731, 0.4829, 0.6467], ["N", 0.0923, 0.7443, 0.8308], ["Sm", 0.6292, 0.6603, 0.9388], ["N", 0.6546, 0.1011, 0.7798], ["O", 0.9899, 0.0143, 0.9635], ["Sm", 0.6005, 0.3872, 0.8687], ["Sm", 0.3744, 0.6325, 0.874], ["Sm", 0.1603, 0.6167, 0.6725], ["O", 0.6825, 0.8664, 0.9634], ["Sm", 0.2353, 0.9346, 0.863], ["O", 0.8514, 0.675, 0.6494], ["Zr", 0.0362, 0.389, 0.934], ["Sm", 0.9806, 0.1789, 0.6777], ["O", 0.3143, 0.147, 0.9653], ["Sm", 0.0035, 0.5645, 0.8776], ["Sm", 0.8754, 0.2567, 0.8029]]}, "definitions": "The barrier for holes is the channel's valence edge less the insulator's, and that for electrons is the insulator's conduction edge less the channel's. By our own rule, the glass's valence edge passes over one filled level for every 20 anions, which in oxides usually puts it 0.2 to 0.7 eV under the highest, and with nitrogen can put it further. Its conduction edge passes over up to as many empty levels that are spread over fewer than ten atoms.", "run_times": ["r²SCAN and HSE06 on the channel's crystal in our DFT code (8 atoms): 8 s on 16 vCPUs (Intel Xeon).", "melt, quench and vibrations of the glass with PET-MAD, 6 runs (98 atoms): 1,745 to 1,805 s each on 4 vCPUs (AMD EPYC).", "r²SCAN relaxation of the glass in our DFT code, 6 runs (98 atoms): 233 to 670 s each on 16 vCPUs (Intel Xeon).", "levels of the glass in our DFT code, once with HSE06 and twice with dielectric-dependent PBE0, 6 runs (98 atoms): 422 to 755 s each on 16 vCPUs (Intel Xeon).", "melt and quench of the insulator on the channel with PET-MAD, 10 runs (265 atoms): 437 to 1,484 s each on 16 vCPUs (AMD EPYC, Intel Xeon).", "r²SCAN relaxation of the stack in our DFT code, 10 runs (361 atoms): 215 to 833 s each on 16 vCPUs (Intel Xeon)."]}